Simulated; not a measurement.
{"formula": "Na5Pr4Si4O16F", "space_group": "I-4", "property": "point defect", "of": {"defect": "O vacancy", "site": ["O", "8g", 0.2018, 0.7715, 0.0493]}, "method": {"name": "r²SCAN supercell at one k-point, searched from several starting structures in PBEsol, corrected for its size, and set against HSE06's band edges", "program": "VASP 6.6.1, with our DFT code for the band edges and the permittivity, and pydefect 0.10.1 for the correction", "known_error": "Seven anion vacancies' levels were 0.6 eV from measured ones on average; formation energies were 0.5 eV off for Schottky and Frenkel pairs, nearly all in halides, and a like calculation of neutral oxygen vacancies was 0.8 eV off."}, "notes": ["Aligned by the mean electrostatic potential, HSE06's valence-band top lies 0.78 eV below r²SCAN's, and its conduction-band bottom 0.15 eV above r²SCAN's, whose gap is 5.30 eV with the supercell's settings. The 4f electrons of Pr are held in the core, so any band edge, level or trapping that they would bring is left out. Unless it is said below, a deep level stays put while those edges move, so its depth changes by that edge's shift.", "The competing phases have Pr only as trivalent, so a real phase with another valence could raise the defect's least cost.", "The remaining notes are on the crystal's structure and ground state.", "Pr is calculated as trivalent, with its 4f electrons held in the core, so their moment and levels are left out. Its PAW file is pslibrary's, regenerated with an added f projector that was set by agreement with VASP.", "Pr's filled 4f level can really lie above the anions' bands, and narrow the gap greatly.", "The gap in r²SCAN is usually too narrow, unless a real 4f level lies inside it."], "caution": "Some of these results are doubtful; see the notes after them.", "values": {"host_band_gap_eV": 6.24, "stable_charges": [2, 0], "further_charges_may_be_stable": true, "transition_levels": [{"charges": "+2/0", "above_valence_band_eV": 3.7, "below_conduction_band_eV": 2.54}], "formation_energy_with_fermi_level_at_valence_band_top_eV": {"+2": -6.36, "+1": -2.45, "0": 1.04}, "formation_energy_with_fermi_level_in_mid_gap_eV": -0.12, "growth_for_these_energies": {"favours_the_defect": "most", "chemical_potentials_from_elements_at_0_K_eV": {"O": -5.06}, "in_equilibrium_with": ["elemental Na", "solid NaF from the Materials Project", "solid Pr₂O₃ from the Materials Project", "solid Pr₃Si₄ from Alexandria"]}, "opposite_growth": {"chemical_potentials_from_elements_at_0_K_eV": {"O": -1.1}, "in_equilibrium_with": ["O₂ gas at 1000 K and 1 bar"], "adds_to_formation_energy_eV": 3.96}, "capture_of_a_carrier": {"charge_before": 0, "captures": "hole", "zero_phonon_line_eV": 3.49, "relaxation_energy_eV": 1.33, "mean_phonon_energy_meV": 67, "huang_rhys_factor": 20.0, "classical_barrier_to_nonradiative_capture_eV": 0.87, "emission_peak_if_radiative_eV": 2.15, "emission_width_at_300_K_eV": 0.76}}, "structure": {"cell": {"a": 12.019, "c": 5.495}, "sites": [["Na", "2a", 0, 0, 0], ["Na", "8g", 0.0885, 0.3947, 0.4839], ["Pr", "8g", 0.1177, 0.8155, 0.48], ["Si", "8g", 0.1008, 0.2478, 0.991], ["O", "8g", 0.0371, 0.2183, 0.7378], ["O", "8g", 0.0452, 0.1832, 0.22], ["O", "8g", 0.1052, 0.3825, 0.0333], ["O", "8g", 0.2018, 0.7715, 0.0493], ["F", "2b", 0, 0, 0.5]], "relaxed_in": "r²SCAN", "starting_structure": "a calculated one from the Materials Project"}, "ground_state": {"method": "r²SCAN", "program": "our DFT code", "energy_above_hull_meV_per_atom": 0, "magnetic_order_without_4f_moments": "none"}, "notes_on_the_results": {"notes": ["Charges from +2 to 0 were calculated, in a supercell of 90 atoms whose images lie 11.8 Å apart. There, at one mean-value k-point, away from Γ, VASP relaxed eight defect structures with PBEsol, and then, with r²SCAN, the best at each charge that the defect held. A relaxation stops, often at its first step in the second functional, once it is predicted to gain under 4 meV more in the first or 8 meV in the second, and that gain is counted. One that runs out of steps may have up to 50 meV left. The size correction (after Kumagai and Oba) uses a static permittivity of 10.5 to 16.8 by axis. Of three sites it is on the one that is lowest at a charge of +2, by 0.02 and 1.52 eV in PBEsol. Its other charges were started only there, and on another site its levels may differ. Of the four sites that O has, only three were calculated.", "The level (+2/0) takes more than one electron at once (negative U), and there the charge +1 lies 0.21 eV higher.", "At a charge of +2, one Si atom nearby moves 1.2 Å away from the site, and then has 4 O at 1.61 to 1.78 Å. At a charge of 0, its nearest Si (at first 1.65 Å away) moves about 0.1 Å inwards.", "At a charge of 0 the defect can capture a hole from the valence-band top, which frees 3.49 eV. The atoms then move, by 2.7 amu^½ Å in mass-weighted distance, and give 1.33 eV to phonons, so the emission peaks at 2.15 eV. Of that relaxation, 0.46 eV is the correction for the cell's size, mostly for the ions' polarisation beyond it. The motion and its forces are only those within the cell. By the forces that set off that motion, the phonons' mean energy is 67 meV, and so the Huang–Rhys factor is 20. That makes the band 0.70 eV wide at half its height in the cold, and 0.76 eV at 300 K. The two states' parabolas cross 0.87 eV up, which is the classical barrier to capture without light. Any error in HSE06's gap passes into these energies. This capture is at the level (+1/0), 3.49 eV above the valence-band top and 2.75 eV below the conduction-band bottom. That isn't among the levels above, since the state at a charge of +1 misses being stable by 0.21 eV where it comes nearest. In that state, with one unpaired electron and 72% of the atoms' spin on one Si and three O, its nearest Si (at first 1.65 Å away) moves about 0.05 Å outwards. Stiff modes rule the phonons' mean energy, so the Huang–Rhys factor is a lower bound. The hole is taken from its band's edge, though by this method it first traps itself in this crystal, by 1.01 eV, which would lower the zero-phonon line by as much. In our tests in GaN, this method's emission peaks were 0.15 to 0.9 eV too low.", "No run was made at a negative charge, since the search stops where PBEsol shows no level of the defect's own for more electrons, so such a state isn't ruled out.", "With the Fermi level at the valence-band top, F on O's site and a distant vacancy of F together cost 0.6 eV less, so there this vacancy may turn into such a pair.", "F₂ and O₂ are taken as no richer than at 1000 K and 1 bar, and all else is at 0 K. With the Fermi level less than 3.18 eV above the valence-band top its energy is below zero, so it would form until it had pushed the Fermi level back.", "Only the nearest neighbours are listed, so longer bonds may be left out. HSE06 often makes so wide a gap too narrow, by a few tenths of an eV or, in the widest, by over 2 eV, so levels may lie further from one edge or both than is given, and one just inside the true gap may be missed. The edges' error also passes into the formation energies of charged states, and of those with a shallow or localised carrier."]}, "run_times": {"this_property": ["Our DFT code, r²SCAN single point (30 atoms, 24 k-points): 25 s on 4 vCPUs (Intel Xeon).", "Our DFT code, HSE06 single point with band energies (30 atoms, 24 k-points, bands at 1 k-point): 79 s on 16 vCPUs (AMD EPYC).", "Our DFT code, r²SCAN single point with band energies (30 atoms, 81 k-points, bands at 4 k-points): 14 s on 16 vCPUs (Intel Xeon).", "Our DFT code, r²SCAN DFPT Γ-point phonons, permittivity and Born charges with their ground state (30 atoms, 24 k-points): 25 min on 16 vCPUs (Intel Xeon).", "pydefect, finite-size charge corrections, 10 runs: 1 to 3 s each on 4 vCPUs (AMD EPYC), summing to 22 s.", "Its runs, timed or not, include those on the perfect crystal, and any on an element, but not those behind its hull of competing phases."]}}